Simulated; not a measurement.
{"fragment": "CuCp", "formula": "CuC5H5", "abbreviations": {"Cp": "cyclopentadienyl, C5H5"}, "face": "θ-CuAl₂(101)", "about": "Part of a network of reactions for the thermal atomic layer deposition of CuAl2 on itself. The slab was cut from the crystal at rev-vdW-DF2's lattice (a = 6.044, c = 4.870 Å), and is 6.3 Å thick, with its lowest 42% of atoms held and Al and Cu outermost. In rev-vdW-DF2 its surface energy is 20% above that of the lowest face that was tried, (001), at chemical potentials midway between those of the film's equilibria with its two neighbouring solids. In rev-vdW-DF2's tests of this slab with Cl, CO and an adatom, a finer k-mesh than the energies' moved an energy of adsorption by up to 0.03 eV (2.5%), a wider cell (where the site was the same) by 0.01 eV (1.1%), and more held layers by 0.11 eV (10.4%), where the percentages are of those energies' mean size. By rev-vdW-DF2's static energies this ending would take up more Al even at the film's Al-poor limit, so a lone fragment here binds to a face that would probably be partly covered. The film is taken to be this form of the crystal, though it may grow in another, or be amorphous.", "method": "Plane-wave PAW DFT. rev-vdW-DF2 made the structures and vibrations, from starts that learned potentials proposed, and r²SCAN+rVV10, optB88-vdW and RPBE are single points on those structures. optB88-vdW is close kin to rev-vdW-DF2, so their agreement shows little, and RPBE has no dispersion, so it binds large fragments too weakly. A star marks what is adsorbed. Each fragment is alone in its cell on a clean face, where a film that grows is crowded and rough. Energies are electronic, with no zero-point energy unless they say so. The slab is Al48Cu24, with its lowest 30 atoms held, in a cell of 1.41 nm² by 22.5 Å, with a dipole correction. Its k-mesh is 2×2 shifted for structures and 3×3 shifted for energies, which are extrapolated from a Gaussian smearing of 0.2 eV. Each energy had a search for lower electronic states. rev-vdW-DF2's also tested for a magnet, and the other methods have spin only where it found one. Free molecules and solids were relaxed in rev-vdW-DF2 too, in cells and meshes of their own, and each method has one cutoff for them and the slab. Atoms count as bonded within 1.22 times the sum of their covalent radii plus 0.1 Å, and hollows of different stacking aren't told apart. Wavenumbers are with the slab held still, so by the reduced mass the stretch of a bond to one of its atoms is too low, by up to about half where that atom is much the lighter.", "search": "The learned potential PET-MAD relaxed 112 starts, which were made by docking it at random sites. It then tried 96 changes to the lowest. Another learned potential relaxed 144 more starts. DFT relaxed 5 of the proposed structures.", "known_errors": ["Against 9 binding energies of H, O and small molecules on Ru, Rh and Ir, derived from measurements, the mean absolute error was 0.33 eV (29% of the mean size) in rev-vdW-DF2, 0.49 (43%) in r²SCAN+rVV10, 0.33 (29%) in optB88-vdW and 0.29 (25%) in RPBE. In rev-vdW-DF2, all of them were too strong. RPBE's error is mostly that of NH₃ and two alkanes, which it binds too weakly or not at all. In rev-vdW-DF2, 7 differences between them of over 0.2 eV (0.61 on average) were 25% off, and 100% had the right sign. So rev-vdW-DF2 missed our pass mark (0.2 eV and 25%, with differences under 50% off and 85% right in sign). Trends between faces are barely tested. No measured case had a halogen, a precursor or a large ligand, or was on Mo or a compound.", "In all 26 whole reactions that were checked against tabulated enthalpies (of metal halides, carbonyls and RuO₄), all four methods put the way from the gaseous precursor to the film too far uphill, by a mean 1.6 to 1.9 eV a molecule (47% to 57% of the mean size). Their spread doesn't show this error, and how it's shared among the steps is unknown.", "A random 75 early fragments were searched again, about three times as hard and from another seed. In rev-vdW-DF2 that found a state over 0.1 eV lower (3% of a mean formation energy) in 6 of them, by at most 0.8 eV. The larger ones among them had had about 50 to 65 starts on PET-MAD, where later ones have 112."], "first_starts_that_became_something_else_on_PET-MAD": {"Cu* + (Cp)*": 1}, "formation_energy_eV": {"reaction": "Cu(solid) + 5 CH4(g) → Cu(Cp)* + 7.5 H2(g)", "rev-vdW-DF2": 5.1, "r²SCAN+rVV10": 5.6, "optB88-vdW": 5.1, "RPBE": 6.44, "range": "1.34 eV, 24% of their mean size (0.50 eV without RPBE)", "signs": "agree"}, "in_rev-vdW-DF2": {"bonded": "Cu to 5 Al and 1 Cu; C to 1 Al", "bonds_to_the_slab_Å": {"Cu1–Al(s)": [2.4, 2.58, 2.62, 2.64, 2.67], "Cu1–Cu(s)": [2.56], "C10–Al(s)": [2.15]}, "own_bonds_Å": {"Cu1–C2": 2.33, "C2–C4": 1.42, "C4–C6": 1.43, "C6–C8": 1.4, "C2–C10": 1.46, "C8–C10": 1.44}, "bader_charge_e": -1.33, "bader_charges_e": {"Cu1": -0.76, "C2": -0.15, "C4": -0.1, "C6": -0.07, "C8": -0.11, "C10": -0.43}, "work_function_eV": {"clean": 4.6, "with_it": 4.22}, "d_band_centre_of_the_bonded_atoms_when_clean_eV": -3.3, "largest_move_of_a_slab_atom_Å": 0.21, "wavenumbers_cm-1": "72 79 83 102 112 136 174 232 258 571 585 719 742 753 802 811 842 867 968 983 1044 1048 1081 1234 1304 1347 1386 1424 3090 3113 3119 3127 3137", "poses_and_their_eV_above_it_on_the_structures_mesh": [["Cu to 5 Al and 1 Cu; C to 1 Al", 0.0], ["Cu to 5 Al and 1 Cu; C to 1 Al", 0.11], ["Cu to 5 Al and 1 Cu; C to 1 Al", 0.26]], "structure_Å": "Cu1 0.00 0.00 0.28; C2 -1.04 -0.65 2.26; H3 -1.35 0.36 2.50; C4 0.28 -1.17 2.35; H5 1.18 -0.59 2.57; C6 0.22 -2.59 2.25; H7 1.07 -3.26 2.31; C8 -1.13 -2.97 2.12; H9 -1.52 -3.98 2.15; C10 -1.94 -1.78 2.10; H11 -2.99 -1.75 2.41; Al(s) 0.40 0.51 -2.02; Al(s) -1.68 1.87 -0.60; Al(s) 1.47 -1.93 -0.75; Cu(s) 2.47 0.37 -0.29; Al(s) 1.03 2.39 0.03; Al(s) -2.15 -1.39 0.00"}, "run_times": ["a search for a fragment's poses with the learned potential PET-MAD (83 atoms): 615 s on 16 vCPUs (Intel Xeon).", "relaxations with a learned potential, and not DFT (83 atoms): 7 s on one shared H100.", "rev-vdW-DF2 relaxation of a slab, 6 runs (72 to 83 atoms): 53 to 579 s each on 16 vCPUs (AMD EPYC, Intel Xeon).", "rev-vdW-DF2 single point on a slab, with a search for lower electronic states, 3 runs (72 to 83 atoms): 18 to 320 s each on 16 vCPUs (AMD EPYC, Intel Xeon).", "r²SCAN+rVV10 single point on a slab, with a search for lower electronic states, 2 runs (72 to 83 atoms): 152 to 263 s each on 16 vCPUs (Intel Xeon).", "optB88-vdW single point on a slab, with a search for lower electronic states, 2 runs (72 to 83 atoms): 28 to 74 s each on 16 vCPUs (AMD EPYC, Intel Xeon).", "RPBE single point on a slab, with a search for lower electronic states, 2 runs (72 to 83 atoms): 21 to 59 s each on 16 vCPUs (AMD EPYC, Intel Xeon).", "rev-vdW-DF2 force constants of an adsorbate by finite differences in the DFT code, 2 runs (83 atoms): 426 to 1,103 s each on 16 vCPUs (AMD EPYC, Intel Xeon)."]}